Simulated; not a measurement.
{"film": "Al3Ti", "face": "Al₃Ti(110)", "precursor": "Ti(CH3CH(CH3)O)4", "co_reactants": ["Al(C2H5)3"], "about": "A calculated cycle of thermal atomic layer deposition (ALD), in growth on one face of the film itself, so it says nothing of nucleation on another material. Its values are calculated, and use a measurement only where they say so. The precursor and the process may never have been tried, and volatility wasn't calculated. * marks an adsorbed species, (g) a gas and (s) a solid. Formulas show which atoms are joined, and no multiple bonds.", "caveat": "In rev-vdW-DF2's tests of this slab with Cl, CO and an adatom, a finer k-mesh than the energies' moved an energy of adsorption by up to 0.03 eV (1.9%), a wider cell (where the site was the same) by 0.007 eV (0.5%), and more held layers by 0.07 eV (4.5%), where the percentages are of those energies' mean size.", "series": ["Thermal ALD on Al₃Ti(110) with Al(C2H5)3, in which the metal's precursor changes", "Thermal ALD on Al₃Ti(110) from Ti(CH3CH(CH3)O)4, in which the co-reactant changes", "Thermal ALD from Ti(CH3CH(CH3)O)4 and Al(C2H5)3, in which the film or its face changes"], "conditions": "Ti(CH3CH(CH3)O)4 at 10 Pa for 2 s, then Al(C2H5)3 at 100 Pa for 10 s, each followed by 5 s in vacuum. Single Al(C2H5)3 units are in equilibrium with larger molecules, which are taken to land as such units with no barrier.", "method": {"slab": "The slab was cut from the crystal at rev-vdW-DF2's lattice (a = 3.833, c = 8.610 Å), and is 8.1 Å thick, with its lowest 57% of atoms held and Al outermost. In rev-vdW-DF2 it had the lowest surface energy of 23 endings of 9 low-index faces that aren't polar, each in its smallest cell, at chemical potentials midway between those of the film's equilibria with its two neighbouring solids.", "dft": "Plane-wave PAW DFT in our DFT code. Each adsorbed fragment and each step was calculated alone on a slab about 11 to 14 Å wide. Learned potentials proposed poses and paths, and rev-vdW-DF2 gave the structures and the adsorbates' harmonic vibrations. r²SCAN+rVV10, optB88-vdW and RPBE are single points on those. optB88-vdW is close kin to rev-vdW-DF2, so their agreement shows little. RPBE has no dispersion, and can leave a molecule unbound on those structures, which acts as a false barrier to its landing, so its kinetics means little for bulky precursors.", "network": "The steps were listed by rule: the loss of each ligand, the scissions of small fragments, chosen transfers of H and of ligands, and the ways to volatile products. A step outside that list may be faster. A metal complex or silane that any of our cycles doses is taken only in the pose in which it lands, even where a step makes it on the face. Some have a form that is lower by 0.2 to about 2 eV, so such a step can be far too slow. A larger ligand breaks down only by the one or two routes that a rough search with the learned potential PET-MAD found easiest, and takes H in one order. That choice matters: for one Ru precursor, adding other cycles' carbon fragments cut the growth 7 to 600 times, and the precursor's own deposition thousands of times. The co-reactant by itself runs on all this cycle's steps, which depend on the precursor's ligands, so its own deposit, and whether growth counts as self-limited, can differ greatly between cycles on one face.", "rates": "Harmonic transition-state theory, on the adsorbates' own modes less a saddle's lowest, with those under 50 cm⁻¹ raised to that, and ideal gases with their full entropy. There's no tunnelling, and equivalent paths count once. Diffusion and a molecule's landing in its adsorbed state are assumed to have no barrier. An atom joins or leaves a solid, with no barrier, as a bare adatom. On a flat face a lone one usually lies well above the solid, so the last ligand may leave more easily at a real step or island. A metal atom can also do so with one of the face's O, as at a kink, and in a further run with one halogen. Either can give etching, which may or may not be real. Where DFT's layers of a compound film's own elements, or of Al or Zn, gather into islands, atoms also pass straight between those and the solids, which can speed etching as well as growth, though a step's values are a lone adatom's. Other atoms first have to leave theirs.", "simulation": "Our own mean-field rate equations, with 15 sites a nm² and nothing fitted to measurements, ran from the clean face for up to 100 cycles. Residues can go on building up for thousands, so even a growth that isn't marked as still changing may later fall, or stop. By-products never return, one with a metal, Si or B but no C or H leaves no faster than its vapour pressure in that functional allows (where it isn't also a reactant, and the calculated solids and 100 Pa of O2 can make it up; RPBE's is often many powers of ten above the others', and can give false etching), and the face keeps its structure. In a cycle, residues stay on top and block the face, and a solid that their chemical potentials favour is only noted. The precursor was also run by itself, on the steps that all its cycles on this face share, and once more with its metal's carbides, nitrides, oxides and phosphides free to grow and one atomic layer of the film within reach. Any carbon of its own can also become graphite, with no barrier, in a third such run, and in no other. In those three its own O, and its N except on a nitride, are crowded as its other fragments are. No other solid has a surface of its own, so the model can miss the growth of an oxide that ends a real window. The cycles ended sooner only where they repeated exactly, or were very slow to integrate. Any others are marked as still changing if their deposit varied by over 5% plus 0.005 atoms a nm² in the last 30, unless they swing. A swing's mean can depend on the time steps. The metal and each calculated compound of the film's two elements can grow, with no barrier to nucleation or to mixing, though a bare metal atom reaches a compound only through its pure solid, and one atomic layer of the earlier film can react in each cycle, or in the whole of a reactant's run by itself. Many windows rest on that depth. Bare foreign adatoms that are under 1e-20 a site name no solid, unless the face also holds islands of them, or bare carbon chains.", "crowding": "A fragment's binding weakens as in DFT's layers of it, or of one with the same two or more atoms other than H, and steeply beyond the densest, which a small cell can make too sharp for a large ligand. Any other, and NH3, is raised by the layer's spreading pressure times its van der Waals footprint, and if it's volatile by at most its binding. Any attraction in DFT's layers is left out, unless single atoms gather into islands. A gas with a calculated vapour pressure counts as volatile above 1e-4 Pa, a sharp switch that can itself start or stop the growth. Only this cycle's own layers lend their curves, so another cycle on this face may crowd the same fragment differently. A molecule that may lie on top of the layer takes almost no room, so one that evaporates slowly can pile up past a layer. A metal complex's saddle is raised as its reactants are, and any other by the mean of its two sides. There are no hydrogen bonds between unlike species, so NH3 and H2O are hindered too much. In 5678 of our rev-vdW-DF2 calculations of a fragment or a saddle in a layer of another, made after this rule was chosen, the mean rise was 0.52 eV, and 0.80 eV by this rule, whose mean error was 0.50 eV (77% of the rises' mean size). 40% of those layers were of O, CO, Cl or F, and 75% on pure metals. A full layer can jam, since a step's products need their whole size in it, which can give a false lack of growth. Growth can be very sensitive to those sizes: making one residue 7% smaller cut one cycle's a hundredfold, and giving fragments that differ only in H their own sizes, in place of one, moved some onsets by over 200 K, in several functionals alike. The model also assumes that H crowds only H, that bare metal atoms crowd only each other, that a co-reactant's own O, N, halogen, Si, B, Al or Zn species crowd only each other (but for O beside a halide or oxide precursor), and that all the rest crowd each other. In DFT's layers those groups do crowd each other. The assumption stands in for a real layer's defects and for reactions on top of it, so the groups' amounts can add up to more than a real face holds. One further run has a single group. Where a layer was calculated in two cells, and its lone fragment binds more strongly in the wider one than in the narrower, that gain is left out, as is any smaller repulsion."}, "checks_against_measurements": ["This model missed our pass mark against published processes (70% of each outcome right, and temperatures within 50 K, better than guessing their median and 75% in order). So did an earlier version, whose cases guided its changes. It ran at its own doses, on flat faces, and is fitted to no case, but wasn't built blind to any. Growth counted, self-limited or not, at any temperature that the paper tried, unless one foreign solid stayed favoured. The figures are rev-vdW-DF2's. Its new cases are too few for a pass. Of 6 processes that grew the metal, it grew it in 3, but all of those are just old cases with one more dose. In 6 that grew an oxide or a nitride, it grew no metal, but nothing else either. For 7 precursors, its temperatures of decomposition were a mean 219 K from the published ones (42% of the absolute temperature; +162 K with its sign), or 120 K (23%; +40 K) if their carbon can become graphite, against 85 K for guessing their median. Many of the published ones are only upper bounds, and one is disputed. On the old cases, which are no test of the changes, it grew the metal in 19 of the 24 that did (RPBE in 4, and rev-vdW-DF2 in 2 if every adsorbate crowds every other), and wrongly in 3 of the 11 that didn't. It was off by 78 K (16%; +58 K) in 18 lowest reported temperatures of growth, against 47 K for guessing, and by 267 K (50%; +255 K) in 8 of decomposition, or 126 K (24%; +37 K) with graphite, against 86 K. Temperatures outside 50 to 650 °C count as those ends, and without graphite 9 of the 15 precursors didn't decompose below 650 °C. Most of the processes that grew the metal burn the ligands of Ru, Rh or Ir, and none confirms the model's growth from a chloride, or of a silicide or an aluminide.", "Against the tabulated enthalpies of 26 whole reactions of 12 precursors (halides, carbonyls and RuO₄), for each molecule of precursor, the mean absolute error was 1.57 eV (47% of the mean size) in rev-vdW-DF2, 1.59 (47%) in r²SCAN+rVV10, 1.94 (57%) in optB88-vdW and 1.76 (52%) in RPBE. Every one was too far uphill in every method, so the methods' spread doesn't show this error. VASP repeated three of them in all but RPBE, and was a further 0.05 to 0.36 eV uphill (2% to 13% of the error). In rev-vdW-DF2, 93 differences between them of over 0.3 eV (5.1 on average) were 15% off, and 95% had the right sign. So rev-vdW-DF2 missed our pass mark (0.5 eV and 15%). For 3 that burn two precursors' ligands, the mean absolute error was 5.53 eV (8.9% of the mean size) in rev-vdW-DF2, 4.46 (7.1%) in r²SCAN+rVV10, 5.67 (9.1%) in optB88-vdW and 4.88 (7.8%) in RPBE. So rev-vdW-DF2 missed our pass mark (the same).", "Against 15 barriers of small molecules on Ru, Rh, Ir and NiAl, derived from measurements (three are those of functionals that match molecular beams, one of them RPBE), the mean absolute error was 0.41 eV (46% of the mean size) in rev-vdW-DF2, 0.50 (55%) in r²SCAN+rVV10, 0.35 (39%) in optB88-vdW and 0.16 (18%) in RPBE. On average rev-vdW-DF2 put the 7 from the gas 0.56 eV (77%) too low, the 5 splittings on the surface 0.29 eV (31%) too low and the 3 recombinations 0.28 eV (22%) too high. In rev-vdW-DF2, 29 differences between them of over 0.2 eV (0.87 on average) were 58% off, and 86% had the right sign. So rev-vdW-DF2 missed our pass mark (0.2 eV and 25%, with differences under 50% off and 85% right in sign). RPBE met it. Trends between faces are barely tested. No measured case had a halogen, a precursor or a large ligand, or was on Mo or a silicide.", "Against 9 binding energies of H, O and small molecules on Ru, Rh and Ir, derived from measurements, the mean absolute error was 0.33 eV (29% of the mean size) in rev-vdW-DF2, 0.49 (43%) in r²SCAN+rVV10, 0.33 (29%) in optB88-vdW and 0.29 (25%) in RPBE. In rev-vdW-DF2, all of them were too strong. RPBE's error is mostly that of NH₃ and two alkanes, which it binds too weakly or not at all. In rev-vdW-DF2, 7 differences between them of over 0.2 eV (0.61 on average) were 25% off, and 100% had the right sign. So rev-vdW-DF2 missed our pass mark (0.2 eV and 25%, with differences under 50% off and 85% right in sign). Trends between faces are barely tested. No measured case had a halogen, a precursor or a large ligand, or was on Mo or a compound."], "this_network": {"fragments": 59, "steps": {"with a saddle": 83, "with no saddle on their lowest proposed path": 2, "with an estimated top": 2, "dropped, since a fragment of theirs falls apart by itself": 2}, "layers": 14}, "how_steps_are_given": "Each functional's list is the reaction energy and the barrier (electronic, in eV), and log10 of the rate constant per second at 200, 300 and 400 °C. All are for the bare face, and count from reactants that lie apart, so crowding changes them. A rate is the constant times each reactant's coverage, and a landing's is for one site at its dose's pressure. The bonds and the prefactor are rev-vdW-DF2's, and the prefactor goes with the electronic barrier at 300 °C. The lists of fastest steps rank only scissions, chosen transfers and desorption, and not additions or most other reverse steps, which may be faster.", "cycle": {"simulation": "rev-vdW-DF2's at 400 °C", "outcome": "no growth of Al3Ti, with solid C favoured; the co-reactant by itself, from the clean face, goes on depositing its own metal", "route": "A closed route for one unit of film, which doesn't run at any useful rate. It's pieced together from the commonest steps in any of that simulation's cycles, with a preference for taking up a co-reactant and for ordinary by-products.", "net": {"reaction": "Ti(CH3CH(CH3)O)4(g) + 3 Al(C2H5)3(g) → Al3Ti(s) + 4 CH3C(CH3)O(g) + 9 C2H4(g) + 13/2 H2(g)", "electronic energy, and free energy at 200, 300 and 400 °C with each gas at 1 bar, in eV": {"rev-vdW-DF2": [13.59, 1.57, -0.53, -2.61], "r²SCAN+rVV10": [14.99, 2.97, 0.88, -1.21], "optB88-vdW": [14.08, 2.06, -0.04, -2.12], "RPBE": [11.34, -0.67, -2.77, -4.85]}, "agreement": "The functionals disagree on the sign at 300 °C, where they differ by up to 3.65 eV, or 346% of its mean size.", "by_other_methods": {"about": "Enthalpy at 298 K, partly from measurement. The gases and the solid's free atoms are in each method, in Gaussians, with rev-vdW-DF2's vibrations. The atoms condense by their elements' measured enthalpies of sublimation (CRC Handbook, 2000), and a compound forms from its elements in rev-vdW-DF2. It has no spin–orbit coupling, whose lowering of a heavy atom would put deposition further downhill. No rate or simulation uses it. Against the tabulated enthalpies of 12 reductions of gaseous halides and oxides by H₂, the mean absolute error was 0.46 eV (20% of the mean size) in ωB97M-V, 0.55 (23%) in ωB97M(2) and 0.35 (15%) in CCSD(T). So ωB97M-V missed our pass mark (0.5 eV and 15%). On the 26 reactions by which the slabs' methods were checked, the mean absolute error was 0.72 eV (21% of the mean size) in ωB97M-V, 0.85 (25%) in ωB97M(2) and 0.32 (9.4%) in CCSD(T). On the 3 that burn ligands, the mean absolute error was 1.68 eV (2.7% of the mean size) in ωB97M-V, 1.68 (2.7%) in ωB97M(2) and 0.32 (2.1%) in CCSD(T) (on the 1 that gave a value). No scored case had Rh or Ir.", "enthalpy_at_25_°C_eV": {"ωB97M-V": 12.05, "ωB97M(2)": 12.38}}}, "doses": [{"dose": "Ti(CH3CH(CH3)O)4", "sum": "Ti(CH3CH(CH3)O)4(g) + 3 Al* → Al3Ti(s) + 4 CH3C(CH3)O(g) + 2 H2(g)", "steps": [{"step": "Ti(CH3CH(CH3)O)4(g) → Ti(CH3CH(CH3)O)4*", "rev-vdW-DF2": [-3.21, 0.0, 3.7, 3.6, 3.6], "r²SCAN+rVV10": [-3.49, 0.0, 3.7, 3.6, 3.6], "optB88-vdW": [-3.47, 0.0, 3.7, 3.6, 3.6], "RPBE": [-0.32, 0.0, -4.0, -4.4, -4.6]}, {"step": "Ti(CH3CH(CH3)O)4* → Ti(CH3CH(CH3)O)3* + CH3CH(CH3)O*", "rev-vdW-DF2": [0.15, 0.76, 5.6, 7.0, 8.0], "r²SCAN+rVV10": [0.19, 0.86, 4.6, 6.2, 7.3], "optB88-vdW": [0.25, 0.78, 5.5, 6.9, 7.9], "RPBE": [-0.54, 0.6, 7.4, 8.5, 9.3], "bonds_at_the_saddle": "Ti–O 2.98 Å", "log10_prefactor": 13.8}, {"step": "Ti(CH3CH(CH3)O)3* → Ti(CH3CH(CH3)O)2* + CH3CH(CH3)O*", "rev-vdW-DF2": [0.5, 0.96, 2.1, 3.9, 5.1], "r²SCAN+rVV10": [0.41, 0.92, 2.5, 4.2, 5.4], "optB88-vdW": [0.51, 0.93, 2.5, 4.2, 5.4], "RPBE": [0.39, 1.03, 1.4, 3.2, 4.6], "bonds_at_the_saddle": "Ti–O 2.87 Å", "log10_prefactor": 12.3}, {"step": "Ti(CH3CH(CH3)O)2* → Ti(CH3CH(CH3)O)(CH3C(CH3)O)* + H*", "times": "4", "rev-vdW-DF2": [0.65, 0.89, 4.0, 5.4, 6.4], "r²SCAN+rVV10": [0.74, 1.04, 2.5, 4.2, 5.3], "optB88-vdW": [0.65, 0.94, 3.5, 5.0, 6.1], "RPBE": [0.9, 1.07, 2.1, 3.8, 5.1], "bonds_at_the_saddle": "C–H 1.59 Å", "log10_prefactor": 13.3}, {"step": "Ti(CH3CH(CH3)O)(CH3C(CH3)O)* → Ti(CH3CH(CH3)O)* + CH3C(CH3)O*", "times": "4", "rev-vdW-DF2": [1.06, 1.35, -1.7, 0.9, 2.6], "r²SCAN+rVV10": [1.04, 1.37, -1.8, 0.7, 2.5], "optB88-vdW": [1.07, 1.34, -1.5, 1.0, 2.7], "RPBE": [0.85, 1.27, -0.8, 1.6, 3.3], "bonds_at_the_saddle": "Ti–O 3.87 Å", "log10_prefactor": 12.7}, {"step": "Ti(CH3CH(CH3)O)* → Ti* + CH3CH(CH3)O*", "rev-vdW-DF2": [0.66, 0.97, 2.2, 4.0, 5.2], "r²SCAN+rVV10": [0.7, 1.07, 1.2, 3.1, 4.5], "optB88-vdW": [0.62, 0.93, 2.6, 4.3, 5.5], "RPBE": [0.97, 1.31, -1.4, 1.0, 2.7], "bonds_at_the_saddle": "Ti–O 2.79 Å", "log10_prefactor": 12.5}, {"step": "Ti(CH3CH(CH3)O)* + CH3CH(CH3)O* → Ti(CH3CH(CH3)O)2*", "times": "3", "rev-vdW-DF2": [-0.76, 0.37, 8.7, 9.3, 9.8], "r²SCAN+rVV10": [-0.72, 0.48, 7.5, 8.4, 9.0], "optB88-vdW": [-0.8, 0.34, 9.0, 9.6, 10.0], "RPBE": [-0.4, 0.62, 6.1, 7.2, 8.0], "bonds_at_the_saddle": "Ti–O 3.01 Å", "log10_prefactor": 12.6}, {"step": "CH3C(CH3)O* → CH3C(CH3)O(g)", "times": "4", "rev-vdW-DF2": [1.19, 1.19, 6.3, 8.4, 9.9], "r²SCAN+rVV10": [1.22, 1.22, 6.0, 8.2, 9.7], "optB88-vdW": [1.33, 1.33, 4.9, 7.3, 8.9], "RPBE": [0.09, 0.09, 13.0, 13.1, 13.1], "log10_prefactor": 18.9}, {"step": "2 H* → H2*", "times": "2", "note": "Its top is the highest of several saddles.", "rev-vdW-DF2": [0.25, 0.7, 6.2, 7.6, 8.6], "r²SCAN+rVV10": [0.32, 0.78, 5.4, 7.0, 8.1], "optB88-vdW": [0.21, 0.68, 6.4, 7.8, 8.8], "RPBE": [-0.02, 0.54, 7.9, 9.1, 9.9], "bonds_at_the_saddle": "H–H 0.78 Å", "log10_prefactor": 13.8}, {"step": "H2* → H2(g)", "times": "2", "rev-vdW-DF2": [0.05, 0.05, 11.3, 11.2, 11.1], "r²SCAN+rVV10": [0.05, 0.05, 11.3, 11.2, 11.2], "optB88-vdW": [0.06, 0.06, 11.1, 11.1, 11.0], "RPBE": [-0.01, 0.0, 11.9, 11.8, 11.6], "log10_prefactor": 11.7}, {"step": "Ti* → Ti(s)", "reaction_energy_eV": {"rev-vdW-DF2": -0.8, "r²SCAN+rVV10": -0.58, "optB88-vdW": -0.79, "RPBE": -0.67}}, {"step": "1/2 Ti(s) + Al* → 1/2 TiAl2(s)", "times": "2", "reaction_energy_eV": {"rev-vdW-DF2": -0.69, "r²SCAN+rVV10": -0.79, "optB88-vdW": -0.66, "RPBE": -0.66}}, {"step": "TiAl2(s) + Al* → Al3Ti(s)", "reaction_energy_eV": {"rev-vdW-DF2": -0.32, "r²SCAN+rVV10": -0.39, "optB88-vdW": -0.29, "RPBE": -0.32}}]}, {"dose": "Al(C2H5)3", "sum": "3 Al(C2H5)3(g) → 3 Al* + 9 C2H4(g) + 9/2 H2(g)", "steps": [{"step": "Al(C2H5)3(g) → Al(C2H5)* + 2 C2H5*", "times": "3", "note": "No minimum was found for Al(C2H5)3*, whose pieces stand for it.", "rev-vdW-DF2": [-1.29, 0.0, 4.9, 4.8, 4.8], "r²SCAN+rVV10": [-1.32, 0.0, 4.9, 4.8, 4.8], "optB88-vdW": [-1.29, 0.0, 4.9, 4.8, 4.8], "RPBE": [-0.41, 0.0, 4.8, 4.3, 3.9]}, {"step": "Al(C2H5)* → Al* + C2H5*", "times": "3", "rev-vdW-DF2": [0.48, 1.06, 1.4, 3.3, 4.7], "r²SCAN+rVV10": [0.59, 1.08, 1.2, 3.1, 4.5], "optB88-vdW": [0.45, 1.06, 1.3, 3.3, 4.6], "RPBE": [0.52, 1.23, -0.4, 1.8, 3.4], "bonds_at_the_saddle": "Al–C 2.48 Å", "log10_prefactor": 12.6}, {"step": "C2H5* → C2H4* + H*", "times": "9", "rev-vdW-DF2": [0.53, 1.28, 0.5, 2.6, 4.1], "r²SCAN+rVV10": [0.55, 1.33, -0.1, 2.1, 3.7], "optB88-vdW": [0.56, 1.34, -0.2, 2.0, 3.6], "RPBE": [0.93, 1.48, -1.6, 0.9, 2.7], "bonds_at_the_saddle": "C–H 1.63 Å", "log10_prefactor": 13.9}, {"step": "C2H4* → C2H4(g)", "times": "9", "rev-vdW-DF2": [0.48, 0.48, 12.0, 12.8, 13.1], "r²SCAN+rVV10": [0.52, 0.52, 11.6, 12.5, 13.1], "optB88-vdW": [0.5, 0.5, 11.8, 12.6, 13.1], "RPBE": [-0.17, 0.0, 13.0, 13.1, 13.1], "log10_prefactor": 17.0}, {"step": "2 H* → H2*", "times": "9/2", "values": "as above"}, {"step": "H2* → H2(g)", "times": "9/2", "values": "as above"}]}]}, "competing_reactions": {"fastest_steps_of_each_reactant_and_ligand": {"Ti(CH3CH(CH3)O)4*": [{"step": "Ti(CH3CH(CH3)O)4* → Ti(CH3CH(CH3)O)3* + CH3CH(CH3)O*", "values": "as above"}, {"step": "Ti(CH3CH(CH3)O)4* → Ti(CH3CH(CH3)O)3(CH3C(CH3)O)* + H*", "rev-vdW-DF2": [0.53, 1.69, -2.7, 0.1, 2.1], "r²SCAN+rVV10": [0.59, 1.77, -3.6, -0.6, 1.5], "optB88-vdW": [0.54, 1.74, -3.3, -0.3, 1.7], "RPBE": [0.74, 1.8, -3.9, -0.9, 1.3], "bonds_at_the_saddle": "C–H 1.71 Å", "log10_prefactor": 14.9}, {"step": "Ti(CH3CH(CH3)O)4* + H* → Ti(CH3CH(CH3)O)3* + CH3CH(CH3)OH*", "note": "Its top is the highest of several saddles.", "rev-vdW-DF2": [1.03, -6.3, -2.8, -0.2], "r²SCAN+rVV10": [1.07, 2.0, -7.1, -3.4, -0.8], "optB88-vdW": [1.18, 1.98, -6.9, -3.2, -0.6], "RPBE": [0.06, 1.64, -3.3, -0.3, 1.9], "bonds_at_the_saddle": "Ti–O 2.07 Å, O–H 1.29 Å", "log10_prefactor": 14.2}, {"step": "Ti(CH3CH(CH3)O)4* → Ti(CH3CH(CH3)O)4(g)", "rev-vdW-DF2": [3.21, 3.21, -10.1, -4.3, -0.2], "r²SCAN+rVV10": [3.49, 3.49, -13.0, -6.7, -2.3], "optB88-vdW": [3.47, 3.47, -12.9, -6.6, -2.2], "RPBE": [0.32, 0.32, 13.0, 13.1, 13.1], "log10_prefactor": 23.9}], "CH3CH(CH3)O*": [{"step": "CH3CH(CH3)O* → CH3CHCH3* + O*", "rev-vdW-DF2": [-0.67, 0.72, 6.8, 8.0, 8.8], "r²SCAN+rVV10": [-0.62, 0.82, 5.7, 7.1, 8.0], "optB88-vdW": [-0.78, 0.66, 7.4, 8.5, 9.3], "RPBE": [-0.55, 0.93, 4.5, 6.1, 7.2], "bonds_at_the_saddle": "C–O 2.17 Å", "log10_prefactor": 14.3}, {"step": "CH3CH(CH3)O* → CH3C(CH3)O* + H*", "rev-vdW-DF2": [0.95, 1.61, -1.7, 0.9, 2.8], "r²SCAN+rVV10": [1.06, 1.72, -2.9, 0.0, 2.0], "optB88-vdW": [0.92, 1.67, -2.3, 0.5, 2.4], "RPBE": [1.36, 1.72, -2.9, 0.0, 2.0], "bonds_at_the_saddle": "C–H 1.85 Å", "log10_prefactor": 15.1}], "C2H5*": [{"step": "C2H5* → CH3CH* + H*", "rev-vdW-DF2": [0.23, 1.03, 3.0, 4.6, 5.7], "r²SCAN+rVV10": [0.23, 1.01, 3.2, 4.7, 5.9], "optB88-vdW": [0.26, 1.13, 1.9, 3.7, 5.0], "RPBE": [0.58, 1.39, -0.8, 1.5, 3.1], "bonds_at_the_saddle": "C–H 1.70 Å", "log10_prefactor": 13.6}, {"step": "C2H5* → C2H4* + H*", "values": "as above"}, {"step": "C2H5* → CH2* + CH3*", "rev-vdW-DF2": [0.15, 1.63, -3.5, -0.7, 1.4], "r²SCAN+rVV10": [0.12, 1.63, -3.5, -0.6, 1.4], "optB88-vdW": [0.11, 1.68, -4.1, -1.1, 1.0], "RPBE": [0.33, 1.9, -6.3, -3.0, -0.6], "bonds_at_the_saddle": "C–C 2.20 Å", "log10_prefactor": 13.7}]}, "the_precursor_alone": {"about": "One dose and purge of the precursor on the clean face at 400 °C, in rev-vdW-DF2's simulation.", "gases_given_off_less_taken_up_per_nm2": {"CH3CHCH2(g)": 15, "H2(g)": 9.3, "Ti(CH3CH(CH3)O)4(g)": -4.2, "CH3CH2CH3(g)": 0.78, "CH3CCH(g)": 0.23}, "left_on_each_nm2": {"O*": 17, "C*": 1.4}, "one_of_its_routes": "1/2 Al3Ti(s) + Ti(CH3CH(CH3)O)4(g) → 3/2 TiAl(s) + 4 CH3CHCH2(g) + 2 H2(g) + 4 O*", "steps": [{"step": "Ti(CH3CH(CH3)O)4(g) → Ti(CH3CH(CH3)O)4*", "values": "as above"}, {"step": "Ti(CH3CH(CH3)O)4* → Ti(CH3CH(CH3)O)3* + CH3CH(CH3)O*", "values": "as above"}, {"step": "Ti(CH3CH(CH3)O)3* → Ti(CH3CH(CH3)O)2* + CH3CH(CH3)O*", "values": "as above"}, {"step": "Ti(CH3CH(CH3)O)2* → Ti(CH3CH(CH3)O)* + CH3CH(CH3)O*", "rev-vdW-DF2": [0.76, 1.13, 0.9, 3.0, 4.4], "r²SCAN+rVV10": [0.72, 1.2, 0.2, 2.4, 4.0], "optB88-vdW": [0.8, 1.14, 0.8, 2.9, 4.4], "RPBE": [0.4, 1.01, 2.2, 4.0, 5.4], "bonds_at_the_saddle": "Ti–O 3.01 Å", "log10_prefactor": 12.9}, {"step": "Ti(CH3CH(CH3)O)* → Ti* + CH3CH(CH3)O*", "values": "as above"}, {"step": "CH3CH(CH3)O* → CH3CHCH3* + O*", "times": "4", "values": "as above"}, {"step": "CH3CHCH3* → CH3CHCH2* + H*", "times": "4", "rev-vdW-DF2": [0.51, 1.26, 1.1, 3.2, 4.7], "r²SCAN+rVV10": [0.53, 1.31, 0.6, 2.8, 4.3], "optB88-vdW": [0.53, 1.33, 0.4, 2.6, 4.2], "RPBE": [0.85, 1.41, -0.5, 1.9, 3.5], "bonds_at_the_saddle": "C–H 1.58 Å", "log10_prefactor": 14.3}, {"step": "CH3CHCH2* → CH3CHCH2(g)", "times": "4", "rev-vdW-DF2": [0.41, 0.41, 13.0, 13.1, 13.1], "r²SCAN+rVV10": [0.43, 0.43, 13.0, 13.1, 13.1], "optB88-vdW": [0.45, 0.45, 13.0, 13.1, 13.1], "RPBE": [-0.38, 0.0, 13.0, 13.1, 13.1], "log10_prefactor": 16.7}, {"step": "2 H* → H2*", "times": "2", "values": "as above"}, {"step": "H2* → H2(g)", "times": "2", "values": "as above"}, {"step": "Ti* → Ti(s)", "values": "as above"}, {"step": "1/2 Al3Ti(s) → 1/2 TiAl(s) + Al*", "reaction_energy_eV": {"rev-vdW-DF2": 0.42, "r²SCAN+rVV10": 0.49, "optB88-vdW": 0.39, "RPBE": 0.41}}, {"step": "Ti(s) + Al* → TiAl(s)", "reaction_energy_eV": {"rev-vdW-DF2": -0.86, "r²SCAN+rVV10": -0.98, "optB88-vdW": -0.83, "RPBE": -0.83}}]}, "by_thermodynamics": {"about": "Each reactant's most favourable overall reaction by itself or with the film, whatever its rate, among the calculated solids and this network's gases, by rev-vdW-DF2's free energy at 300 °C.", "Ti(CH3CH(CH3)O)4": {"reaction": "11 Al3Ti(s) + Ti(CH3CH(CH3)O)4(g) → 4/3 Al2O3(s) + 12 TiC(s) + 91/3 Al(s) + 14 H2(g)", "electronic energy, and free energy at 200, 300 and 400 °C with each gas at 1 bar, in eV": {"rev-vdW-DF2": [-8.76, -19.24, -20.73, -22.24], "r²SCAN+rVV10": [-8.82, -19.31, -20.8, -22.31], "optB88-vdW": [-9.65, -20.14, -21.63, -23.14], "RPBE": [-2.37, -12.86, -14.35, -15.86]}, "agreement": "The functionals agree on the sign at 300 °C, where they differ by up to 7.28 eV, or 38% of its mean size."}, "Al(C2H5)3": {"reaction": "6 Al3Ti(s) + Al(C2H5)3(g) → 6 TiC(s) + 19 Al(s) + 15/2 H2(g)", "electronic energy, and free energy at 200, 300 and 400 °C with each gas at 1 bar, in eV": {"rev-vdW-DF2": [-0.01, -5.24, -5.99, -6.75], "r²SCAN+rVV10": [0.39, -4.83, -5.59, -6.35], "optB88-vdW": [0.03, -5.2, -5.95, -6.71], "RPBE": [2.51, -2.72, -3.47, -4.23]}, "agreement": "The functionals agree on the sign at 300 °C, where they differ by up to 2.52 eV, or 48% of its mean size."}}, "decomposition_in_the_gas": {"method": "Single points in Gaussian bases in our DFT code, on PBE0-D3(BJ) structures, for the single steps that a search with the learned potential OrbMol-v2 found likeliest. Saddles have transition-state theory's rates, and bonds that break without one a ceiling, from rejoining at every collision. The rates are for 10 Pa of the vapour in 100 Pa of N2, and are forward ones alone, so less is lost where the products rejoin. Surfaces, chains and routes of several steps aren't counted, and can be far faster. Against 5 measured rates of silanes' and aluminium alkyls' eliminations at high pressure, the rates were off by a mean factor of 18.1 in ωB97M-V, 19.8 in PBE0-D3(BJ) and 86.0 in r²SCAN-D4. As free-energy barriers, in ωB97M-V, 8 differences between them of over 0.2 eV (0.68 on average) were 29% off, and 100% had the right sign. So ωB97M-V missed our pass mark (tenfold, with differences under 50% off and 85% right in sign). No transition metal's rate was checked, nor the slowing at low pressure. These rates aren't in the simulation.", "Ti(CH3CH(CH3)O)4": {"fastest_at_400_°C": "Ti(CH3CH(CH3)O)4 → TiH(CH3CH(CH3)O)3 + CH3C(CH3)O", "log10 of the calculated channels' forward rate per second at 200, 300 and 400 °C": {"ωB97M-V": [-7.2, -3.5, -0.9], "PBE0-D3(BJ)": [-8.4, -4.5, -1.8], "r²SCAN-D4": [-7.6, -3.8, -1.2], "ωB97M(2)": [-7.8, -4.0, -1.3]}}, "Al(C2H5)3": {"fastest_at_400_°C": "Al(C2H5)3 → AlH(C2H5)2 + C2H4", "log10 of the calculated channels' forward rate per second at 200, 300 and 400 °C": {"ωB97M-V": [-1.5, 1.0, 2.8], "PBE0-D3(BJ)": [-0.8, 1.6, 3.3], "r²SCAN-D4": [0.5, 2.6, 4.2], "ωB97M(2)": [-2.0, 0.6, 2.4], "CCSD(T)": [-1.8, 0.8, 2.6]}}}}, "simulated_growth": {"about": "Simulated every 25 °C. Growth is the metal's atoms a nm² in the last cycle, and counts from 0.15. It's unlimited, as in chemical vapour deposition, if it's over 30 or if a dose of the precursor by itself still deposits over a quarter as much after 200 to 1,900 s of it, on the shared steps, which lack any traps or routes that this cycle's add. That deposit may then still be changing, by tenfold or more. What one reactant deposits otherwise is named at about that share, and etching is a net loss of the metal. Such rates assume an endless supply of gas. Self-limited growth needn't be saturated, since the cycle may clear the residues that stop a reactant by itself. A window is where growth is self-limited, the metal's share of the deposit is within 9 at.% of the film's, the precursor doesn't go on depositing with its residues, and no foreign solid is named. One is named only if it's favoured at the end of every dose (in unlimited growth, of the precursor's), among the elements and the incomplete set of compounds, nearly all binary, that were calculated. The face also has to hold over one atom a nm² of each of its foreign elements, even if only in whole ligands, so a solid may be favoured within a window too. Of several, the one that gains most for each of its atoms is named, though another may be more stable. All four functionals put every checked deposition from a halide, a carbonyl or RuO4 too far uphill, by about half of its enthalpy's mean size, so a lack of growth, or etching, may be false even where they agree.", "doubt": "The precursor's carbon has no sink in the model's main runs, so any that stays shuts the face, and limits the growth by assumption. A lack of deposition by the precursor alone, or a window's upper end, is therefore no sign that it's stable. In the other limit, if its carbon can also become graphite with no barrier, which may be too easy, the precursor alone still stops up to 650 °C in rev-vdW-DF2. Other residues, or fragments that don't reach bare C, can still shut the face, so that is no sign of stability either. Near or below the simulated amounts of C* and O*, DFT's layers rebuild the face or react, so their saturation is unsure, and a real face may go on reacting.", "rev-vdW-DF2": {"outcomes": {"50 to 300 °C": "no growth of Al3Ti, with solid TiC favoured", "325 °C": "no growth of Al3Ti, with solid TiC favoured; the co-reactant by itself, from the clean face, goes on depositing its own metal", "350 to 425 °C": "no growth of Al3Ti, with solid C favoured; the co-reactant by itself, from the clean face, goes on depositing its own metal", "450 to 650 °C": "the cycles deposit an excess of the co-reactant's metal, with solid C favoured; the co-reactant by itself, from the clean face, goes on depositing its own metal"}, "°C": [100, 150, 200, 250, 300, 350, 400], "Ti in a cycle": [0.017, 0, 0, 0, 0, 0, 0], "Al in a cycle": [-0.011, 0, 0, 0, 0.013, 0, 0.21], "Ti from the precursor alone, with no sink for its carbon": [0, 0, 0, 0, 0, 0, 0], "Ti from the precursor alone, if its residues can form solids, and its carbon graphite, with no barrier": [0, 0.016, 0.011, 0.0085, 0.0091, 0.009, 0.008], "atoms from Al(C2H5)3 alone, in one dose after a long exposure of the clean face": [0, 0, 0, 0, 0.075, 0.86, 6.9], "still_changing_in_the_last_cycle": "125, 350 to 375 and 475 to 575 °C", "C left in broken ligands by its first dose": [3.2, 1.6, 0.22, 0.18, 0.49, 0.95, 1.5], "at_400_°C_where_the_cycles_give_no_growth": {"left_on_each_nm2": {"O*": 17, "Al*": 9.3, "Al(C2H5)*": 4.7, "C*": 1.5}}}, "r²SCAN+rVV10": {"outcomes": {"50 to 300 °C": "no growth of Al3Ti, with solid TiC favoured", "325 to 350 °C": "no growth of Al3Ti, with solid TiC favoured; the co-reactant by itself, from the clean face, goes on depositing its own metal", "375 to 450 °C": "no growth of Al3Ti, with solid C favoured; the co-reactant by itself, from the clean face, goes on depositing its own metal", "475 to 650 °C": "the cycles deposit an excess of the co-reactant's metal, with solid C favoured; the co-reactant by itself, from the clean face, goes on depositing its own metal"}, "°C": [100, 150, 200, 250, 300, 350, 400], "Ti in a cycle": [0.0084, 0.053, 0, 0, 0, 0, 0], "Al in a cycle": [0, 0.057, 0, 0.011, 0.0051, 0.0093, 0.029], "Ti from the precursor alone, with no sink for its carbon": [0, 0.029, 0, 0, 0, 0, 0], "Ti from the precursor alone, if its residues can form solids, and its carbon graphite, with no barrier": [0, 0.014, 0, 0, 0.0054, 0.0053, 0.0054], "atoms from Al(C2H5)3 alone, in one dose after a long exposure of the clean face": [0, 0, 0.048, 0, 0.091, 1.1, 7.6], "still_changing_in_the_last_cycle": "100 to 125, 175, 350 to 400 and 550 to 650 °C", "where_the_film_loses_almost_only_Al,_which_can't_last": "50 °C", "earlier_cycles_that_did_grow_where_the_last_doesn't,_if_ten_or_more": {"175 °C": 13}, "C left in broken ligands by its first dose": [3.4, 1.1, 0.31, 0.18, 0.27, 0.59, 1.1], "at_400_°C_where_the_cycles_give_no_growth": {"left_on_each_nm2": {"O*": 18, "Al*": 5.0, "Al(C2H5)*": 4.8, "C*": 1.2}}}, "optB88-vdW": {"outcomes": {"50 to 375 °C": "no growth of Al3Ti, with solid TiC favoured", "400 to 425 °C": "no growth of Al3Ti, with solid Al2O3 favoured; the co-reactant by itself, from the clean face, goes on depositing its own metal", "450 °C": "no growth of Al3Ti, with solid TiC favoured; the co-reactant by itself, from the clean face, goes on depositing its own metal", "475 to 500 °C": "no growth of Al3Ti, with solid C favoured; the co-reactant by itself, from the clean face, goes on depositing its own metal", "525 to 650 °C": "the cycles deposit an excess of the co-reactant's metal, with solid C favoured; the co-reactant by itself, from the clean face, goes on depositing its own metal"}, "°C": [100, 150, 200, 250, 300, 350, 400], "Ti in a cycle": [0.023, 0, 0, 0, 0, 0, 0], "Al in a cycle": [-0.017, 0, 0, 0, 0, 0.0051, 0], "Ti from the precursor alone, with no sink for its carbon": [0, 0, 0, 0, 0, 0, 0], "Ti from the precursor alone, if its residues can form solids, and its carbon graphite, with no barrier": [0, 0.019, 0.006, 0, 0, 0, 0], "atoms from Al(C2H5)3 alone, in one dose after a long exposure of the clean face": [0, 0, 0, 0, 0, 0, 0.24], "still_changing_in_the_last_cycle": "125 and 475 to 575 °C", "earlier_cycles_that_did_grow_where_the_last_doesn't,_if_ten_or_more": {"125 °C": 19}, "C left in broken ligands by its first dose": [4.6, 4.6, 0.1, 0.03, 0.1, 0.27, 0.55], "at_400_°C_where_the_cycles_give_no_growth": {"left_on_each_nm2": {"O*": 18, "C*": 0.57, "Al(C2H5)*": 0.094}}}, "RPBE": {"outcomes": {"50 to 175 °C": "no growth of Al3Ti, with solid TiC favoured", "200 to 300 °C": "no growth of Al3Ti", "325 to 350 °C": "no growth of Al3Ti; the co-reactant by itself, from the clean face, goes on depositing its own metal", "375 to 650 °C": "the cycles deposit an excess of the co-reactant's metal; the co-reactant by itself, from the clean face, goes on depositing its own metal"}, "°C": [100, 150, 200, 250, 300, 350, 400], "Ti in a cycle": [0, 0, 0, 0, 0, 0, 0], "Al in a cycle": [0, 0, 0, 0, 0.035, 0.46, 2.9], "Ti from the precursor alone, with no sink for its carbon": [0, 0, 0, 0, 0, 0, 0], "Ti from the precursor alone, if its residues can form solids, and its carbon graphite, with no barrier": [0, 0, 0, 0, 0, 0, 0], "atoms from Al(C2H5)3 alone, in one dose after a long exposure of the clean face": [0, 0.0095, 0, 0, 0.055, 0.46, 2.9], "still_changing_in_the_last_cycle": "300 °C", "C left in broken ligands by its first dose": [0, 0, 0, 0, 0, 0, 0], "at_350_°C_where_the_cycles_give_no_growth": {"left_on_each_nm2": {"Al*": 9.3, "C*": 0.074}, "most_limiting_step": "Ti(CH3CH(CH3)O)4* → Ti(CH3CH(CH3)O)3* + CH3CH(CH3)O*, in the dose and purge of Ti(CH3CH(CH3)O)4. Its barrier on the bare face is 0.60 eV. Made ten times faster both ways, it raises the growth a few cycles later from 5.6e-08 to 5.5e-07, the most of 34 tried that pile up no residue. Over the last 20 of 200 more cycles the mean growth is 5.5e-07 with that haste, and 5.6e-08 without."}}, "rev-vdW-DF2, if every adsorbate crowds every other": {"50 to 125 °C": "no growth of Al3Ti, with solid TiC favoured", "150 to 175 °C": "no growth of Al3Ti, with solid Al2O3 favoured", "200 °C": "no growth of Al3Ti, with solid TiC favoured", "225 to 250 °C": "no growth of Al3Ti, with solid Al2O3 favoured", "275 to 425 °C": "no growth of Al3Ti, with solid Al2O3 favoured; the co-reactant by itself, from the clean face, goes on depositing its own metal", "450 °C": "no growth of Al3Ti, with solid C favoured; the co-reactant by itself, from the clean face, goes on depositing its own metal", "475 to 575 °C": "the cycles deposit an excess of the co-reactant's metal, with solid C favoured; the co-reactant by itself, from the clean face, goes on depositing its own metal", "600 to 650 °C": "the cycles deposit an excess of the co-reactant's metal, off the film's composition, with solid C favoured; the co-reactant by itself, from the clean face, goes on depositing its own metal"}}, "one_simulated_cycle": {"about": "Cycle 100 of rev-vdW-DF2's simulation at 400 °C, on each nm². Only the largest amounts are given.", "doses": [{"dose": "Ti(CH3CH(CH3)O)4", "gases_given_off_less_taken_up": {"H2(g)": 0.12, "C2H2(g)": 0.063, "C2H4(g)": 0.04}, "left_after_its_purge": {"O*": 17, "Al*": 9.3, "Al(C2H5)*": 4.6, "C*": 1.5}, "change_in_solids": {"Al(s)": 0.11}}, {"dose": "Al(C2H5)3", "gases_given_off_less_taken_up": {"H2(g)": 0.59, "C2H2(g)": 0.33, "Al(C2H5)3(g)": -0.21, "C2H4(g)": 0.21}, "left_after_its_purge": {"O*": 17, "Al*": 9.3, "Al(C2H5)*": 4.7, "C*": 1.5}, "change_in_solids": {"Al(s)": 0.1}}]}, "simulated_window_up_to_400_°C": {"rev-vdW-DF2": "none", "r²SCAN+rVV10": "none", "optB88-vdW": "none", "RPBE": "none", "agreement": "No functional has one.", "rev-vdW-DF2, if every adsorbate crowds every other": "none"}}